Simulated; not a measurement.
{"formula": "Cu2CdGeSe2S2", "space_group": "C2", "property": "point defect", "of": {"defect": "In on Cd's site"}, "method": {"name": "DD-RSH-CAM supercell at one k-point, with the atoms held where r²SCAN left them after a search in PBEsol, and corrected for its size", "program": "VASP 6.6.1, with our DFT code for the band gap and the permittivities, and pydefect 0.10.1 for the correction", "known_error": "Seventeen donors' levels were 0.19 eV from measured ones on average, but the six deeper than 0.1 eV were 0.4 off and the worst 1.7."}, "notes": ["Those differ slightly, which adds to the error of any difference between the runs, and can by itself fail a check.", "Only the nearest neighbours are listed, so longer bonds may be left out.", "A shallow level's depth isn't the hybrid's own, since the model takes its mass and permittivity from the study in r²SCAN.", "The remaining notes are on the crystal's structure and ground state.", "r²SCAN puts Cu's and Ag's filled d levels too high, so such a compound's gap is typically 0.6 to 1.1 eV too narrow, and can close."], "caution": "Some of these results are doubtful; see the notes after them.", "values": {"host_band_gap_eV": 1.64, "stable_charges": [1, 0], "transition_levels": [{"charges": "+1/0", "above_valence_band_eV": 1.62, "below_conduction_band_eV": 0.01, "kind": "shallow donor"}]}, "structure": {"cell": {"a": 12.092, "b": 5.626, "c": 5.64, "beta": 117.02}, "sites": [["Cu", "4c", 0.2505, 0, 0.2798], ["Cd", "2a", 0, 0.4955, 0], ["Ge", "2b", 0, 0.015, 0.5], ["Se", "4c", 0.1381, 0.7775, 0.8663], ["S", "4c", 0.1313, 0.2344, 0.4021]], "relaxed_in": "r²SCAN", "starting_structure": "a calculated one from the Open Quantum Materials Database"}, "ground_state": {"method": "r²SCAN", "program": "our DFT code", "energy_above_hull_meV_per_atom": 12, "magnetic_order": "none"}, "notes_on_the_results": {"notes": ["Charges from +1 to −1 were calculated, in a supercell of 48 atoms whose images lie 10.4 Å apart. There, at one mean-value k-point, away from Γ, VASP relaxed eleven defect structures with PBEsol, and then, with r²SCAN, the best at each charge that the defect held. A relaxation stops, often at its first step in the second functional, once it is predicted to gain under 4 meV more in the first or 8 meV in the second, and that gain is counted. One that runs out of steps may have up to 50 meV left. The size correction (after Kumagai and Oba) uses a static permittivity of 11.2 to 11.5 by axis, from our DFT code's perturbation theory with r²SCAN. That functional gives this crystal a direct gap of only 0.44 eV, so the permittivity is a rough one, from a coarse k-mesh that avoids the points of high symmetry.", "VASP then ran DD-RSH-CAM on three of the defect's structures and on the perfect cell, with the atoms held. Those are the states that were stable in r²SCAN or might become so, and the hybrid hasn't tested any other charge. The valence-band top is the perfect cell's highest level, moved by r²SCAN's step from its k-point to the true top, and the gap of 1.6 eV is DD-RSH-CAM's by our DFT code. DD-RSH-CAM's share of exact exchange falls from 100% at short range to 10% at long range, which is the inverse of the crystal's electronic permittivity, and is half way between at 0.4 Å. In our tests DD-RSH-CAM gives Cu₂O its measured gap, but makes those of CuCl, CuBr and CuI 0.5 to 0.8 eV too wide.", "As the Fermi level rises through the gap, the defect's charge goes from +1 to 0. (+1/0) is shallow: no deeper state of its electron was found, and a hydrogen-like model with a calculated band mass of 0.12 free-electron masses binds it by roughly 0.013 eV. No negative state was found to be stable in the gap (though the crossing (+1/−1) lies only 0.32 eV inside the conduction band).", "Counting from the valence-band top, the study from r²SCAN's energies, in HSE06's gap of 1.2 eV, has (+1/0) shallow, about 0.013 eV from the conduction-band bottom by a hydrogen-like model.", "At a charge of +1, it has 2 S at 2.51 Å and 2 Se at 2.60 Å, where Cd had 2 S at 2.56 Å and 2 Se at 2.65 Å."]}, "run_times": {"this_property": ["Our DFT code, r²SCAN DFPT permittivity and Born charges with their ground state (8 atoms, 240 k-points, further k-points of its own for the field's response): 2.0 min on 16 vCPUs (AMD EPYC).", "Our DFT code, RPA@r²SCAN dielectric matrix at one q-point with its ground state (8 atoms, 4 k-points, 713 empty bands, 150 eV screening cutoff): 16 s on 16 vCPUs (AMD EPYC).", "Our DFT code, DD-RSH-CAM single point (8 atoms, 5×5×5 k-mesh): 2.5 min on 16 vCPUs (AMD EPYC).", "Our DFT code, DD-RSH-CAM's screened stand-in single point with band energies (8 atoms, 5×5×5 k-mesh, bands at 2 k-points): 4.4 min on 16 vCPUs (AMD EPYC).", "Our DFT code, r²SCAN single point (8 atoms, 60 k-points): 11 s on 4 vCPUs (Intel Xeon 6975P-C).", "Our DFT code, HSE06 single point with band energies (8 atoms, 5×5×5 k-mesh, bands at 2 k-points): 2.0 min on 16 vCPUs (AMD EPYC).", "Our DFT code, r²SCAN single point with band energies (8 atoms, 5×5×5 k-mesh, bands at 4 k-points): 14 s on 4 vCPUs (AMD EPYC).", "Our DFT code, r²SCAN DFPT permittivity and Born charges with their ground state (8 atoms, 48 k-points): 1.8 min on 16 vCPUs (AMD EPYC).", "Our DFT code, r²SCAN DFPT Γ-point phonons with their ground state (8 atoms, 48 k-points): 12 min on 16 vCPUs (AMD EPYC).", "pydefect, finite-size charge corrections, 12 runs: 2 to 4 s each on 4 vCPUs, summing to 33 s.", "Its runs, timed or not, include those on the perfect crystal, and the semilocal search for the defect's structures."]}}